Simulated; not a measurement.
{"formula": "ZrPtGa", "space_group": "P-62c", "property": "surface energy and work function", "of": {"face": "(1 0 -1 0)", "termination": "Zr, with Zr at 0.14 Å and 2 Pt at 0.47 Å beneath it as cut"}, "method": {"name": "r²SCAN on a slab", "program": "dft", "known_error": "In our r²SCAN tests, work functions were 0.2 eV too low on average and up to 0.7 (37 faces of 16 crystals), and five elements' mean surface energies within 21% of measurement; compounds' are untested."}, "notes": ["The surface stress is rough: in our test on one face of a metal, it went from 0.8 to 1.9 N/m with the mesh and the thickness.", "The slab is bare and stoichiometric. A learned potential (PET-OMat) chose its cut and starting positions, from which r²SCAN relaxed it. A reconstruction may have been missed, and no other thickness was tried.", "The values leave out spin–orbit coupling."], "structure": {"cell": {"a": 7.156, "c": 7.122}, "sites": [["Zr", "6h", 0.0219, 0.4087, 0.25], ["Pt", "2b", 0, 0, 0.25], ["Pt", "4f", "1/3", "2/3", 0.5316], ["Ga", "6g", 0.7332, 0, 0]], "relaxed_in": "r²SCAN", "starting_structure": "a calculated one from the Materials Project", "slab": {"atoms": 36, "thickness_A": 12.4, "surface_cell": {"a": 7.12, "b": 7.16, "gamma": 90.0}}}, "values": {"surface_energy_J_per_m2": 2.11, "work_function_eV": 3.96, "tensile_surface_stress_averaged_over_directions_N_per_m": 1.8, "outer_atoms_move_out_from_slab_middle_A": {"Zr": -0.29}}, "ground_state": {"method": "r²SCAN", "program": "dft", "energy_above_hull_meV_per_atom": 0, "magnetic_order": "none"}, "notes_on_the_results": {"notes": ["The cut breaks 15.7 Zr–Ga (2.99 Å), 15.7 Zr–Pt (2.79 to 2.88 Å), 7.8 Pt–Ga (2.67 Å) and 7.8 Zr–Zr (3.58 Å) bonds per nm², for the two new faces together.", "Another cut of this face gives 1.99 J/m², as the mean of its two sides.", "Another cut of this face gives 2.04 J/m², as the mean of its two sides.", "The remaining notes are on the crystal's structure and ground state.", "Spin–orbit coupling takes the ground state's density of states at the Fermi level from 0.36 to 0.27 per eV per atom."]}, "run_times": {"this_property": ["The learned potential PET-OMat, first guess at the structure, which DFT may not use (18 atoms): 7 s on 4 vCPUs (Intel Xeon).", "The learned potential PET-OMat, screening and relaxations of candidate slabs, 3 runs (at most 112 atoms): from 70 s (1 face) to 3.3 min (12 faces) on 16 vCPUs (AMD EPYC), summing to 5.8 min.", "r²SCAN relaxation in a fixed cell, 5 runs (cell with vacuum): from 39 s (36 atoms, 36 k-points, 5 steps) to 3.9 min (90 atoms, 12 k-points, 6 steps) on 16 vCPUs (AMD EPYC), summing to 11 min.", "r²SCAN single point, 2 runs: 8 s (18 atoms, 780 k-points) and 9 s (90 atoms, 30 k-points, cell with vacuum) on one H100 GPU.", "r²SCAN single point, 7 runs: from 25 s (18 atoms, 640 k-points) to 3.0 min (72 atoms, 32 k-points, cell with vacuum) on 16 vCPUs, summing to 10 min.", "Together these used 7.2 vCPU-hours and 17 s of an H100.", "These runs were for 5 cuts of its faces together."]}}